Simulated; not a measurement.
{"formula": "La5Ru3", "space_group": "P-1", "property": "electric field gradients and quadrupole couplings", "method": {"name": "r²SCAN", "program": "dft", "known_error": "In our tests on 74 crystals, 83 quadrupole couplings of various elements lay typically 10% from the measured ones, and within 25% four times in five, though small ones can be far off."}, "notes": ["The gradients are for atoms at rest. Vzz is the tensor's principal value of largest size. A coupling is the size of eQVzz/h, for the isotope's tabulated quadrupole moment Q (Stone, IAEA, INDC(NDS)-0833, 2021). A site's number counts its element's sites in the structure's order."], "caution": "Some of these results are doubtful; see the notes after them.", "values": {"sites": {"La1": {"Vzz_1e21_V_per_m2": -6.98, "asymmetry": 0.6, "Vzz_axis": "towards a neighbouring Ru", "isotope": "139La", "quadrupole_coupling_size_MHz": 34.8, "highest_NQR_line_MHz": 7.18}, "La2": {"Vzz_1e21_V_per_m2": 5.94, "asymmetry": 0.57, "Vzz_axis": "at 52° to its shortest bond (to Ru)", "isotope": "139La", "quadrupole_coupling_size_MHz": 29.6, "highest_NQR_line_MHz": 6.12}, "La3": {"Vzz_1e21_V_per_m2": 23.4, "asymmetry": 0.05, "Vzz_axis": "at 12° to its shortest bond (to Ru)", "isotope": "139La", "quadrupole_coupling_size_MHz": 117, "highest_NQR_line_MHz": 25.0}, "La4": {"Vzz_1e21_V_per_m2": -9.35, "asymmetry": 0.08, "Vzz_axis": "at 54° to its shortest bond (to Ru)", "isotope": "139La", "quadrupole_coupling_size_MHz": 46.6, "highest_NQR_line_MHz": 9.97}, "La5": {"Vzz_1e21_V_per_m2": 8.16, "asymmetry": 0.86, "Vzz_axis": "at 15° to its shortest bond (to Ru)", "isotope": "139La", "quadrupole_coupling_size_MHz": 40.6, "highest_NQR_line_MHz": 8.02}, "Ru1": {"Vzz_1e21_V_per_m2": -8.61, "asymmetry": 0.36, "isotope": "101Ru", "quadrupole_coupling_size_MHz": 95.7, "highest_NQR_line_MHz": 28.0}, "Ru2": {"Vzz_1e21_V_per_m2": 7.45, "asymmetry": 0.73, "isotope": "101Ru", "quadrupole_coupling_size_MHz": 82.9, "highest_NQR_line_MHz": 22.9}, "Ru3": {"Vzz_1e21_V_per_m2": -4.78, "asymmetry": 0.89, "isotope": "101Ru", "quadrupole_coupling_size_MHz": 53.2, "highest_NQR_line_MHz": 14.3}}}, "structure": {"cell": {"a": 6.472, "b": 7.561, "c": 9.082, "alpha": 88.36, "beta": 78.72, "gamma": 81.21}, "sites": [["La", "2i", 0.0158, 0.2989, 0.3472], ["La", "2i", 0.1144, 0.834, 0.2413], ["La", "2i", 0.2694, 0.4194, 0.9618], ["La", "2i", 0.4028, 0.8855, 0.8104], ["La", "2i", 0.4415, 0.288, 0.5658], ["Ru", "2i", 0.0483, 0.177, 0.0288], ["Ru", "2i", 0.2465, 0.0047, 0.5047], ["Ru", "2i", 0.3954, 0.49, 0.2711]], "relaxed_in": "r²SCAN", "starting_structure": "a calculated one from the Alexandria database"}, "ground_state": {"method": "r²SCAN", "program": "dft", "energy_above_hull_meV_per_atom": 33, "magnetic_order": "none"}, "notes_on_the_results": {"notes": ["At Ru1, Ru2 and Ru3, a coarser mesh of k-points may change the gradient by up to a quarter, or by 0.04 × 10²¹ V/m² where it is small.", "Where the asymmetry is near 1, Vzz's sign and axis say little.", "The remaining notes are on the crystal's structure and ground state.", "Started from a learned potential's guess instead, DFT relaxes the crystal into another form, with space group P-1 and 27.23 Å³ per atom, which is 4 meV per atom lower."]}, "run_times": {"this_property": ["r²SCAN single point with electric field gradients, 2 runs (16 atoms): 49 s (240 k-points) and 75 s (480 k-points) on 16 vCPUs (AMD EPYC)."]}}